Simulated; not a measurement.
{"formula": "Y4Rh7Si6", "space_group": "Im-3m", "property": "electric field gradients and quadrupole couplings", "method": {"name": "r²SCAN", "program": "dft", "known_error": "In our tests on 74 crystals, 83 quadrupole couplings of various elements lay typically 10% from the measured ones, and within 25% four times in five, though small ones can be far off."}, "notes": ["The gradients are for atoms at rest. Vzz is the tensor's principal value of largest size. A site's number counts its element's sites in the structure's order."], "caution": "Some of these results are doubtful; see the notes after them.", "values": {"sites": {"Y": {"Vzz_1e21_V_per_m2": 12.6, "asymmetry": 0.0}, "Rh1": {"Vzz_1e21_V_per_m2": 0.0}, "Rh2": {"Vzz_1e21_V_per_m2": -1.72, "asymmetry": 0.0, "Vzz_axis": "along ⟨100⟩"}, "Si": {"Vzz_1e21_V_per_m2": 2.2, "asymmetry": 0.0}}}, "structure": {"cell": {"a": 8.261}, "sites": [["Y", "8c", 0.25, 0.25, 0.25], ["Rh", "2a", 0, 0, 0], ["Rh", "12d", 0.25, 0, 0.5], ["Si", "12e", 0.3332, 0, 0]], "relaxed_in": "r²SCAN", "starting_structure": "a calculated one from the Alexandria database"}, "ground_state": {"method": "r²SCAN", "program": "dft", "energy_above_hull_meV_per_atom": 68, "magnetic_order": "none"}, "notes_on_the_results": {"notes": ["By Löwdin's projections, Rh2's d orbitals hold 8.37 electrons, and dxy + dx²−y² − (dxz + dyz)/2 − dz² is +0.17, with z along the axis of Vzz. These counts move charge from anions to cations, so they compare only between sites with like neighbours, and to about 0.03 electron. A positive imbalance makes Vzz more positive, but uneven p orbitals, which aren't counted, often outweigh it.", "At Y and Si, a coarser mesh of k-points may change the gradient by up to a quarter, or by 0.04 × 10²¹ V/m² where it is small."]}, "run_times": {"this_property": ["r²SCAN single point with electric field gradients (17 atoms, 9×9×9 k-mesh): 9 s on 16 vCPUs (Intel Xeon).", "r²SCAN single point with electric field gradients (17 atoms, 7×7×7 k-mesh): 24 s on 4 vCPUs (Intel Xeon).", "r²SCAN single point (17 atoms, 7×7×7 k-mesh): 29 s on 4 vCPUs (Intel Xeon).", "Together these used 5.9 vCPU-minutes."]}}